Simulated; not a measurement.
{"formula": "K3La2AcTe6", "space_group": "C2/m", "property": "orbital make-up of the electronic states", "method": {"name": "r²SCAN+rVV10, with Löwdin's projections of the states", "program": "our DFT code", "known_error": "In our tests on 61 crystals, our DFT code and VASP agreed within 0.05 eV on a centre and 1 point on a share nine times in ten, but another choice of orbitals often changes a share by 10 to 60% of itself, and typically moves a centre by 0.1 eV, or by 0.3 for an early metal's d and 0.7 for a metal's p."}, "notes": ["Our DFT code projects the states on free atoms' orbitals, made orthogonal by Löwdin's method, and our own script averages over energy, so counts and shares are approximate.", "A shell's centre is the mean energy of the middle 80% of its filled states, over all its element's atoms, and its marks are the means around their 10% and 90% points. Its count includes its share of the bonds, so a formally empty shell has one too.", "Energies are from the valence-band top, and states are counted down to −12 eV, or −17 for K 3p, La 5d, Ac 6d, Te 5s and Te 5p. A shell may have gaps between its marks, so its centre is a mean and needn't be a level. Weight in a distant band can pull a mark far out, and the centre too.", "The shares of the highest filled and the lowest empty state are means over any states that are degenerate with them. Those within 0.3 eV can differ, since a flatter band nearby can outweigh that state.", "The rest of the states lies in shells that aren't named, such as most elements' outer s, or in no orbital, as between the atoms. Most metals' empty p shells aren't projected on, so their neighbours' counts and shares take in part of that weight.", "The d shells of La and Ac are wide enough to take in part of the neighbours' states, so their weight in the filled states can be too high.", "The f shell of La is empty in the free atom, so its count is mixed in from other states, and its weight in the filled states depends much on the projection.", "The f shell of Ac is empty in the free atom, so its count is mixed in from other states, and its weight in the filled states depends much on the projection.", "r²SCAN puts the empty f levels of La too low, so their share of the lowest empty states can be too high.", "These states are calculated without spin–orbit coupling, which would split Te 5p.", "The remaining notes are on the crystal's structure and ground state.", "The gap in r²SCAN+rVV10 is typically 20 to 30% too narrow, by our tests.", "With spin–orbit coupling a gap in r²SCAN+rVV10 is usually too narrow, so it needn't be nearer the real one than the gap without."], "values": {"filled_shells": {"K 3p": {"electrons_per_atom": 6.0, "centre_eV": -13.31, "lower_mark_eV": -13.4, "upper_mark_eV": -13.3}, "La 5d": {"electrons_per_atom": 1.8, "centre_eV": null, "lower_mark_eV": null, "upper_mark_eV": -0.9}, "La 4f": {"electrons_per_atom": 0.2, "centre_eV": -0.64, "lower_mark_eV": -2.6, "upper_mark_eV": -0.2}, "Ac 6d": {"electrons_per_atom": 1.9, "centre_eV": null, "lower_mark_eV": null, "upper_mark_eV": -0.8}, "Ac 5f": {"electrons_per_atom": 0.4, "centre_eV": -1.83, "lower_mark_eV": -9.4, "upper_mark_eV": -0.3}, "Te 5s": {"electrons_per_atom": 1.7, "centre_eV": -9.54, "lower_mark_eV": -9.8, "upper_mark_eV": -9.4}, "Te 5p": {"electrons_per_atom": 4.8, "centre_eV": -1.15, "lower_mark_eV": -2.1, "upper_mark_eV": -0.4}}, "shares_within_0.3_eV_of_the_valence_band_top_percent": {"Te 5p": 89, "La 4f": 4, "Ac 5f": 2, "La 5d": 2, "Ac 6d": 1, "the rest": 2}, "shares_within_0.3_eV_of_the_conduction_band_bottom_percent": {"La 5d": 52, "Ac 6d": 23, "Te 5p": 7, "La 4f": 4, "Ac 5f": 1, "the rest": 13}, "shares_of_the_highest_filled_state_percent": {"Te 5p": 89, "La 4f": 6, "Ac 5f": 3, "the rest": 1}, "shares_of_the_lowest_empty_state_percent": {"La 5d": 55, "Ac 6d": 25, "Te 5p": 6, "the rest": 14}}, "structure": {"cell": {"a": 8.194, "b": 14.192, "c": 8.533, "beta": 108.68}, "sites": [["K", "2a", 0, 0, 0], ["K", "4g", 0, 0.3351, 0], ["La", "4h", 0, 0.1669, 0.5], ["Ac", "2d", 0, 0.5, 0.5], ["Te", "4i", 0.2337, 0, 0.7227], ["Te", "8j", 0.2447, 0.3298, 0.7231]], "relaxed_in": "r²SCAN+rVV10", "starting_structure": "a calculated one from the Alexandria database"}, "ground_state": {"method": "r²SCAN+rVV10", "program": "our DFT code", "energy_above_hull_meV_per_atom": 2, "magnetic_order": "none"}, "notes_on_the_results": {"notes": ["Part of La 5d lies far down, among the s bands, which pull its lower mark down to −8.0 eV, and can pull its centre too, which comes out at −1.91 eV, so neither is given as a value.", "Part of Ac 6d lies far down, among the s bands, which pull its lower mark down to −9.6 eV, and can pull its centre too, which comes out at −2.37 eV, so neither is given as a value.", "The highest energy at which K 3p holds most of the states is −13.23 eV, and the next band begins 3.15 eV above that."]}, "run_times": {"this_property": ["Our DFT code, r²SCAN+rVV10 single point with density of states (12 atoms, 48 k-points, 448-point k-mesh for the density of states): 40 s on 16 vCPUs (AMD EPYC)."]}}